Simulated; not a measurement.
{"formula": "Ca2Ag3In2", "space_group": "C2/m", "property": "electric field gradients and quadrupole couplings", "method": {"name": "r²SCAN", "program": "dft", "known_error": "In our tests on 74 crystals, 83 quadrupole couplings of various elements lay typically 10% from the measured ones, and within 25% four times in five, though small ones can be far off."}, "notes": ["The gradients are for atoms at rest. Vzz is the tensor's principal value of largest size. A coupling is the size of eQVzz/h, for the isotope's tabulated quadrupole moment Q (Stone, IAEA, INDC(NDS)-0833, 2021). A site's number counts its element's sites in the structure's order.", "Spin–orbit coupling is left out, which can move the gradients at and beside In. In our tests it moved some heavy elements' by next to nothing, and Bi's in Bi₂Se₃ by over half."], "caution": "Some of these results are doubtful; see the notes after them.", "values": {"sites": {"Ca": {"Vzz_1e21_V_per_m2": -0.4, "asymmetry": 0.8, "isotope": "43Ca", "quadrupole_coupling_size_MHz": 0.39, "highest_NQR_line_MHz": 0.078}, "Ag1": {"Vzz_1e21_V_per_m2": 8.72, "asymmetry": 0.77}, "Ag2": {"Vzz_1e21_V_per_m2": -3.2, "asymmetry": 0.48}, "In": {"Vzz_1e21_V_per_m2": -6.8, "asymmetry": 0.46, "Vzz_axis": "at 57° to its shortest bond (to Ag)", "isotope": "115In", "quadrupole_coupling_size_MHz": 127, "highest_NQR_line_MHz": 20.8}}}, "structure": {"cell": {"a": 11.326, "b": 4.509, "c": 7.192, "beta": 113.41}, "sites": [["Ca", "4i", 0.362, 0, 0.2382], ["Ag", "2a", 0, 0, 0], ["Ag", "4i", 0.101, 0, 0.4306], ["In", "4i", 0.3494, 0, 0.7642]], "relaxed_in": "r²SCAN", "starting_structure": "a calculated one from the Alexandria database"}, "ground_state": {"method": "r²SCAN", "program": "dft", "energy_above_hull_meV_per_atom": 57, "magnetic_order": "none"}, "notes_on_the_results": {"notes": ["By Löwdin's projections, In's p orbital along the axis of Vzz holds 1.05 electrons, and the two across it 0.84 each on average. These counts move charge from anions to cations, so they compare only between sites with like neighbours, and to about 0.03 electron. In our tests such counts followed large changes of a gradient, but not always those of about 10%.", "At Ca, Ag1 and Ag2, a coarser mesh of k-points may change the gradient by up to a quarter, or by 0.04 × 10²¹ V/m² where it is small."]}, "run_times": {"this_property": ["r²SCAN single point with electric field gradients, 2 runs (7 atoms): 19 s (1,152 k-points) and 33 s (2,400 k-points) on 16 vCPUs (AMD EPYC).", "r²SCAN single point (7 atoms, 525 k-points): 13 s on 16 vCPUs (AMD EPYC).", "Together these used 17 vCPU-minutes."]}}